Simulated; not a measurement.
{"formula": "YMg2Ag3", "space_group": "P4/mmm", "property": "electric field gradients and quadrupole couplings", "method": {"name": "r²SCAN", "program": "dft", "known_error": "In our tests on 74 crystals, 83 quadrupole couplings of various elements lay typically 10% from the measured ones, and within 25% four times in five, though small ones can be far off."}, "notes": ["The gradients are for atoms at rest. Vzz is the tensor's principal value of largest size. A coupling is the size of eQVzz/h, for the isotope's tabulated quadrupole moment Q (Stone, IAEA, INDC(NDS)-0833, 2021). A site's number counts its element's sites in the structure's order."], "caution": "Some of these results are doubtful; see the notes after them.", "values": {"sites": {"Y": {"Vzz_1e21_V_per_m2": -4.11, "asymmetry": 0.0}, "Mg": {"Vzz_1e21_V_per_m2": 0.2, "asymmetry": 0.0, "Vzz_axis": "along c", "isotope": "25Mg", "quadrupole_coupling_size_MHz": 0.983, "highest_NQR_line_MHz": 0.295}, "Ag1": {"Vzz_1e21_V_per_m2": -2.85, "asymmetry": 0.0}, "Ag2": {"Vzz_1e21_V_per_m2": -2.85, "asymmetry": 0.0}}}, "structure": {"cell": {"a": 3.396, "c": 10.407}, "sites": [["Y", "1a", 0, 0, 0], ["Mg", "2g", 0, 0, 0.344], ["Ag", "1d", 0.5, 0.5, 0.5], ["Ag", "2h", 0.5, 0.5, 0.1938]], "relaxed_in": "r²SCAN", "starting_structure": "a calculated one from the Alexandria database"}, "ground_state": {"method": "r²SCAN", "program": "dft", "energy_above_hull_meV_per_atom": 39, "magnetic_order": "none"}, "notes_on_the_results": {"notes": ["At Y, Ag1 and Ag2, a coarser mesh of k-points may change the gradient by up to a quarter, or by 0.04 × 10²¹ V/m² where it is small."]}, "run_times": {"this_property": ["r²SCAN single point with electric field gradients (6 atoms, 3,240 k-points): 7 s on 16 vCPUs (AMD EPYC).", "r²SCAN single point with electric field gradients (6 atoms, 1,536 k-points): 19 s on 4 vCPUs (AMD EPYC).", "Together these used 3.1 vCPU-minutes."]}}